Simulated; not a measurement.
{"formula": "W2RhPt6", "space_group": "C2/m", "property": "optical response and colour of a metal", "method": {"name": "r²SCAN", "program": "dft", "known_error": "In our tests on 21 metals, its reflectance near 633 nm missed the measured one by 4 percentage points in the median, but by 19 to 28 in copper, TiN and AuAl₂, and in an earlier test by 38 in VN."}, "notes": ["The spectrum is that of independent particles, without local fields or spin–orbit coupling. The free electrons' damping isn't calculated, but taken as 0.1 eV. The transitions between bands are smeared by 0.1 eV, and their lifetimes, which would smooth peaks and dips, are left out.", "A reflectance is a flat surface's at normal incidence, and the colour is that of its mirror reflection in daylight. They and ε are means over polarisations. The film is free-standing and has that mean ε, and the sunlight is AM1.5G. The sphere is far smaller than the wavelength, and a value for a range is a mean over photon energy.", "The lowest plasmon is taken as the first energy at which ε₁ rises through zero with an ε₂ under 2, or under 5 if that zero is sharp."], "values": {"unscreened_plasma_energy_of_free_electrons_eV": 5.2, "least_unscreened_plasma_energy_over_polarisations_eV": 3.53, "polarisation_of_plasmon_and_onset": "in the direction in which the crystal conducts best", "lowest_plasmon_eV": null, "interband_onset_eV": null, "reflectance_percent": {"450 nm": 64, "550 nm": 65, "633 nm": 66, "650 nm": 66}, "permittivity_at_633_nm": {"ε1": -6.7, "ε2": 33}, "interband_ε2": {"0.5 eV": 138, "0.75 eV": 86, "1 eV": 62, "1.25 eV": 49, "1.5 eV": 41, "2 eV": 32, "3 eV": 23, "5 eV": 8.2}, "plasmonic_quality_−ε1/ε2_at_633_nm": 0.21, "colour_CIELAB": {"L*": 84, "a*": 1, "b*": 1, "C*": 1}, "sunlight_absorbed_by_an_opaque_piece_percent": 30, "daylight_through_a_10_nm_film_percent": 13, "width_of_hyperbolic_range_eV": 0.0, "absorption_of_a_small_sphere_in_water_um2_per_um3": {"400 to 700 nm": 9.3, "700 to 1350 nm": 2.8}, "mean_interband_ε2_from_800_to_2500_nm": 69}, "structure": {"cell": {"a": 12.147, "b": 2.762, "c": 8.322, "beta": 103.23}, "sites": [["W", "4i", 0.3334, 0, 0.7785], ["Rh", "2a", 0, 0, 0], ["Pt", "4i", 0.0051, 0, 0.329], ["Pt", "4i", 0.3299, 0, 0.4405], ["Pt", "4i", 0.3326, 0, 0.1052]], "relaxed_in": "r²SCAN", "starting_structure": "a calculated one from the Alexandria database"}, "ground_state": {"method": "r²SCAN", "program": "dft", "energy_above_hull_meV_per_atom": 90, "magnetic_order": "none"}, "notes_on_the_results": {"notes": ["The free electrons' plasma energy is 5.20 eV (7.3 along b, 3.9 at 31° from c and 3.5 at 18° from a). The plasmon is given for light polarised in the direction in which the crystal conducts best. That polarisation's ε₁ first rises through zero at 8.62 eV, but with an ε₂ of 3.9 that is too damped to count as a plasmon. With such a loss a zero counts only if its width is under a fifth of its energy, and this one's width is more than that energy. That polarisation has no plasmon up to 24 eV.", "For light polarised in the direction in which the crystal conducts best, the ε₂ of the transitions between bands is already over 1 at 0.3 eV, the lowest energy that is looked at, so no onset is given.", "At 633 nm, by axis, ε is −16 + 27i along b, −4.8 + 33i at 29° from c and 1.0 + 38i at 15° from a. Depending on the polarisation, the reflectance runs from 63 to 71%, a contrast of 8 points.", "The absorption of a small sphere of it in water has no strong, clear peak between 0.5 and 5 eV, but rises to 65 μm² per μm³ by 5 eV. The sphere's plasmon needs ε₁ near −3.5 and a small ε₂.", "From 0.88 eV to 1.64 eV, ε₁ is negative for one polarisation and positive for another, and that is the widest of several such stretches. But to count as hyperbolic it has to be larger in size than ε₂ in both, and no such range is 0.05 eV wide. Within that stretch it comes nearest at 1.36 eV, where ε is −35 + 45i along b and 3.9 + 50i at 21° from c."]}, "run_times": {"this_property": ["r²SCAN single point with independent-particle optics (9 atoms, 480 k-points, 168 bands, k·p interpolation between the k-points): 3.7 min on 4 vCPUs (Intel Xeon)."]}}